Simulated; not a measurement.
{"formula": "YCd4O(BO3)3", "space_group": "Cm", "property": "elastic stiffness", "method": {"name": "r²SCAN, from the stresses under small strains with the atoms relaxed, at 0 K", "program": "dft", "known_error": "In our tests of r²SCAN on semiconductors and insulators without moments, the bulk modulus was typically 6% from the measured one (167 crystals), and the shear modulus 4%, mostly too high (57)."}, "notes": ["The remaining notes are on the crystal's structure and ground state.", "The gap in r²SCAN is typically 20 to 30% too narrow, by our tests."], "caution": "Some of these results are doubtful; see the notes after them.", "structure": {"cell": {"a": 7.924, "b": 15.726, "c": 3.491, "beta": 99.99}, "sites": [["Y", "2a", 0.0006, 0, -0.0041], ["Cd", "4b", 0.1401, 0.3882, 0.3351], ["Cd", "4b", 0.2615, 0.184, 0.6337], ["B", "2a", 0.3693, 0, 0.7062], ["B", "4b", 0.4513, 0.3039, 0.0868], ["O", "2a", 0.195, 0, 0.5832], ["O", "2a", 0.8236, 0, 0.4231], ["O", "4b", 0.0879, 0.1417, 0.0681], ["O", "4b", 0.2901, 0.324, 0.8919], ["O", "4b", 0.4556, 0.0763, 0.7671], ["O", "4b", 0.476, 0.2323, 0.3129]], "relaxed_in": "r²SCAN", "starting_structure": "a measured one from the Crystallography Open Database"}, "values": {"bulk_modulus_GPa": null, "shear_modulus_GPa": null, "young_modulus_GPa": null, "poisson_ratio": null, "elastically_stable": null, "elastic_constants_GPa": null, "density_g_per_cm3": 5.67}, "ground_state": {"method": "r²SCAN", "program": "dft", "energy_above_hull_meV_per_atom": 5, "magnetic_order": "none"}, "notes_on_the_results": {"notes": ["A strain of about 1% moves atoms by up to 0.53 Å, and that cell ends about 2 meV per atom below the relaxed crystal. So the crystal is unstable, or only a small barrier keeps it from a lower structure, and there are no reliable elastic constants. Atoms of the site O4, counting that element's sites in the structure's order, move furthest, one of them roughly along [110], under the strain ε₂ = +1%, ε₄ = −1.5% (x along a and y in the plane of a and b).", "A linear fit to the stresses all the same gives, in GPa, C₁₁ = 200, C₁₂ = 87.5, C₁₃ = 112, C₂₂ = 182, C₂₃ = 97.7, C₃₃ = 174, C₄₄ = 35.9, C₅₅ = 37.1, C₆₆ = −26.6, C₁₅ = 12.7, C₂₅ = 9.9, C₃₅ = 8.0, C₄₆ = −30.4 (atoms relaxed under strains of about 1%, x along a and y in the plane of a and b). By those the crystal would be mechanically unstable, but such a fit can't show that it is. These numbers may be far off, and don't count as results.", "That fit includes the lower structure's stress, so its numbers aren't this crystal's."]}, "run_times": {"this_property": ["r²SCAN relaxation in a fixed cell for the elastic constants, 8 runs (18 atoms, 84 k-points): from 22 s (5 steps) to 70 s (14 steps) on 16 vCPUs (AMD EPYC), summing to 5.6 min."]}}